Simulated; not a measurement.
{"formula": "AgZnGa", "space_group": "I4mm", "property": "electric field gradients and quadrupole couplings", "method": {"name": "r²SCAN", "program": "dft", "known_error": "In our tests on 74 crystals, 83 quadrupole couplings of various elements lay typically 10% from the measured ones, and within 25% four times in five, though small ones can be far off."}, "notes": ["The gradients are for atoms at rest. Vzz is the tensor's principal value of largest size. A coupling is the size of eQVzz/h, for the isotope's tabulated quadrupole moment Q (Stone, IAEA, INDC(NDS)-0833, 2021)."], "caution": "Some of these results are doubtful; see the notes after them.", "structure": {"cell": {"a": 3.483, "c": 8.077}, "sites": [["Ag", "2a", 0, 0, 0], ["Zn", "2a", 0, 0, 0.3353], ["Ga", "2a", 0, 0, 0.6674]], "relaxed_in": "r²SCAN", "starting_structure": "a calculated one from the Alexandria database"}, "values": {"sites": {"Ag": {"Vzz_1e21_V_per_m2": -6.59, "asymmetry": 0.0}, "Zn": {"Vzz_1e21_V_per_m2": -3.91, "asymmetry": 0.0, "isotope": "67Zn", "quadrupole_coupling_size_MHz": 11.5, "highest_NQR_line_MHz": 3.46}, "Ga": {"Vzz_1e21_V_per_m2": -6.5, "asymmetry": 0.0, "Vzz_axis": "along c (along its bonds to Ag and Zn)", "isotope": "69Ga", "quadrupole_coupling_size_MHz": 26.9, "highest_NQR_line_MHz": 13.4}}}, "ground_state": {"method": "r²SCAN", "program": "dft", "energy_above_hull_meV_per_atom": 75, "magnetic_order": "none"}, "notes_on_the_results": {"notes": ["By Löwdin's projections, Ga's p orbital along the axis of Vzz holds 1.11 electrons, and the two across it 0.83 each on average. These counts move charge from anions to cations, so they compare only between sites with like neighbours, and to about 0.03 electron. In our tests such counts followed large changes of a gradient, but not always those of about 10%.", "At Ag and Zn, a coarser mesh of k-points may change the gradient by up to a quarter, or by 0.04 × 10²¹ V/m² where it is small."]}, "run_times": {"this_property": ["r²SCAN single point with electric field gradients (3 atoms, 21,952 k-points): 24 s on 16 vCPUs (Intel Xeon).", "r²SCAN single point with electric field gradients (3 atoms, 8,000 k-points): 23 s on 4 vCPUs (Intel Xeon).", "r²SCAN single point (3 atoms, 4,500 k-points): 16 s on 4 vCPUs (Intel Xeon).", "Together these used 9.0 vCPU-minutes."]}}